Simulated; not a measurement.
{"formula": "Y2AlGe", "space_group": "Amm2", "property": "relaxed structure and formation energy", "method": {"name": "r²SCAN", "program": "dft", "known_error": "On alloys and other crystals with few anions or none in our tests, it missed measured formation enthalpies by 0.05 eV per atom and volumes by 1.5% on average. Its competing phases and elements may have used any of our builds. Put on one zero, their energies agreed within 0.13 meV per atom in nine of ten, but about one magnetic run in fifty ended in another state."}, "notes": ["A learned potential took the relaxation's first steps, and DFT finished it. No distortion of lower symmetry was looked for, except any that an order of spins or orbitals brings, so the crystal may be unstable against one.", "The hull is built from a list of measured and predicted phases of these elements, in the same method. Most of those were relaxed by a learned potential and then loosely by DFT, which in a few left the potential's cell as it was.", "In our tests the cohesive energies of 22 transition metals missed by 0.4 eV per atom on average, and a compound carries its elements' errors in proportion.", "The states at the Fermi level are averaged over about 0.1 eV.", "A label such as Y1 counts that element's sites, in the structure's order.", "The formation energy is relative to hcp Y (ferromagnetic in r²SCAN, unlike the real metal; the moments lower that metal by about 40 meV per Y atom), fcc Al and diamond Ge.", "Our list of phases has no other structure of this formula, so none was compared."], "caution": "Some of these results are doubtful; see the notes after them.", "values": {"formation_energy_eV_per_atom": -0.803, "energy_above_hull_meV_per_atom": 19, "cohesive_energy_eV_per_atom": 4.73, "band_gap_eV": 0.0, "states_at_fermi_level_per_eV_per_atom": 0.34, "unenhanced_sommerfeld_coefficient_mJ_per_K2_per_mol_of_atoms": 0.79, "density_g_per_cm3": 4.84, "volume_Å3_per_atom": 23.81, "magnetic_order": "antiferromagnetic", "kind_of_order_is_decided_in_this_method": true, "net_moment_μB_per_formula_unit": 0.0, "dimensions_of_bonding": 3, "is_polar": true, "nearest_neighbours_Å": {"Al–Ge": 2.58, "Y–Ge": 3.04, "Y–Al": 3.05}, "neighbours": {"Y1": "4 Ge at 3.04 Å, 3 Al (1 at 3.12 and 2 at 3.19 Å) and 6 Y (2 at 3.69 and 4 at 3.79 Å)", "Y2": "4 Al at 3.05 Å, 3 Ge (1 at 3.08 and 2 at 3.23 Å) and 6 Y (2 at 3.69 and 4 at 3.79 Å)", "Al": "2 Ge at 2.58 Å (102° apart) and 7 Y (4 at 3.05, 1 at 3.12 and 2 at 3.19 Å)", "Ge": "2 Al at 2.58 Å (102° apart) and 7 Y (4 at 3.04, 1 at 3.08 and 2 at 3.23 Å)"}, "lowest_mixture_of_other_formulas": [{"formula": "YAl2", "space_group": "Fd-3m", "share_of_atoms": 0.375, "formation_energy_eV_per_atom": -0.581, "structure_is_from": "the Materials Project"}, {"formula": "Y5Ge3", "space_group": "P6_3/mcm", "share_of_atoms": 0.333, "formation_energy_eV_per_atom": -0.927, "structure_is_from": "the Materials Project"}, {"formula": "Y4Ge3", "space_group": "I-43d", "share_of_atoms": 0.292, "formation_energy_eV_per_atom": -1.013, "structure_is_by_analogy": true}], "energy_above_that_mixture_meV_per_atom": 19}, "structure": {"cell": {"a": 4.011, "b": 4.344, "c": 10.932}, "sites": [["Y", "2a", 0, 0, 0], ["Y", "2b", 0.5, 0, 0.2834], ["Al", "2a", 0, 0, 0.7142], ["Ge", "2b", 0.5, 0, 0.5652]], "relaxed_in": "r²SCAN", "before_relaxation": {"source": "a calculated one, made by putting other elements into a structure from the Materials Project or the Crystallography Open Database and relaxing it with the learned potential PET-OMat", "space_group": "Amm2", "cell": {"a": 4.002, "b": 4.37, "c": 10.903}, "sites": [["Y", "2a", 0, 0, 0], ["Y", "2b", 0.5, 0, 0.282], ["Al", "2a", 0, 0, 0.7151], ["Ge", "2b", 0.5, 0, 0.5623]]}}, "notes_on_the_results": {"notes": ["The relaxed crystal is itself among the listed phases, one built by analogy with a form of La₂AlGe.", "Only some starts reach its moments, and DFT often gives such a metal moments that the real one lacks, so this one's may not be real."]}, "run_times": {"relaxation_and_ground_state": ["The learned potential PET-MAD, first guess at the structure, which DFT may not use (4 atoms): 16 s on 4 vCPUs (AMD EPYC).", "r²SCAN single point, 8 runs: from 4 s (4 atoms, 384 k-points, light settings) to 41 s (8 atoms, 168 k-points, spin-polarised, light settings) on 4 vCPUs, summing to 1.9 min.", "r²SCAN single point, 3 runs (8 atoms, spin-polarised): from 10 s (192 k-points, light settings) to 24 s (1,080 k-points) on 16 vCPUs (AMD EPYC), summing to 44 s.", "r²SCAN single point (8 atoms, 168 k-points, spin-polarised, light settings): 3 s on one H100 GPU.", "r²SCAN relaxation (4 atoms, 400 k-points, 5 steps): 16 s on 4 vCPUs (Intel Xeon 6975P-C).", "r²SCAN relaxation, 2 runs: 19 s (8 atoms, 210 k-points, spin-polarised, 5 steps) and 21 s (4 atoms, 2,160 k-points, 4 steps) on 16 vCPUs (AMD EPYC).", "r²SCAN single point with band energies (8 atoms, 1,080 k-points, bands at 216 k-points, spin-polarised): 25 s on 16 vCPUs (AMD EPYC).", "Together these used 39 vCPU-minutes and 3 s of an H100."]}}